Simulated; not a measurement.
{"formula": "Si2NCl5", "space_group": "P2_1/c", "property": "orbital make-up of the electronic states", "method": {"name": "r²SCAN+rVV10, with Löwdin's projections of the states", "program": "our DFT code", "known_error": "In our tests on 61 crystals, our DFT code and VASP agreed within 0.05 eV on a centre and 1 point on a share nine times in ten, but another choice of orbitals often changes a share by 10 to 60% of itself, and typically moves a centre by 0.1 eV, or by 0.3 for an early metal's d and 0.7 for a metal's p."}, "notes": ["Our DFT code projects the states on free atoms' orbitals, made orthogonal by Löwdin's method, and our own script averages over energy, so counts and shares are approximate.", "A shell's centre is the mean energy of the middle 80% of its filled states, over all its element's atoms, and its marks are the means around their 10% and 90% points. Its count includes its share of the bonds, so a formally empty shell has one too.", "What a shell has below the lowest energy that is counted, as in the 2s bands of N, O and F, is left out, so its count can be short.", "Energies are from the valence-band top, and states are counted down to −12 eV. A shell may have gaps between its marks, so its centre is a mean and needn't be a level. Weight in a distant band can pull a mark far out, and the centre too.", "The shares of the highest filled and the lowest empty state are means over any states that are degenerate with them. Those within 0.3 eV can differ, since a flatter band nearby can outweigh that state.", "The remaining notes are on the crystal's structure and ground state.", "In a crystal of molecules, the gap in r²SCAN+rVV10 was typically 35 to 45% narrower than by G₀W₀ in our tests."], "caution": "Some of these results are doubtful; see the notes after them.", "structure": {"cell": {"a": 6.342, "b": 12.579, "c": 11.019, "beta": 111.6}, "sites": [["Si", "4e", 0.0678, 0.0908, 0.4919], ["Si", "4e", 0.2939, 0.5043, 0.2731], ["N", "4e", 0.1375, 0.5071, 0.1108], ["Cl", "4e", 0.05, 0.7257, 0.9561], ["Cl", "4e", 0.0978, 0.0289, 0.8778], ["Cl", "4e", 0.3132, 0.1308, 0.4242], ["Cl", "4e", 0.4422, 0.6475, 0.3317], ["Cl", "4e", 0.469, 0.611, 0.6939]], "relaxed_in": "r²SCAN+rVV10", "starting_structure": "a measured one from the Crystallography Open Database"}, "values": {"filled_shells": {"Si 3p": {"electrons_per_atom": 1.1, "centre_eV": -3.84, "lower_mark_eV": -5.3, "upper_mark_eV": -2.2}, "N 2p": {"electrons_per_atom": 4.6, "centre_eV": -3.17, "lower_mark_eV": -7.5, "upper_mark_eV": -0.2}, "Cl 3p": {"electrons_per_atom": 5.3, "centre_eV": -1.89, "lower_mark_eV": -4.4, "upper_mark_eV": -0.7}}, "shares_within_0.3_eV_of_the_valence_band_top_percent": {"N 2p": 60, "Cl 3p": 38, "Si 3p": 1, "the rest": 2}, "shares_within_0.3_eV_of_the_conduction_band_bottom_percent": {"Cl 3p": 24, "Si 3p": 10, "the rest": 65}, "shares_of_the_highest_filled_state_percent": {"N 2p": 60, "Cl 3p": 39, "the rest": 2}, "shares_of_the_lowest_empty_state_percent": {"Cl 3p": 21, "Si 3p": 6, "the rest": 73}}, "ground_state": {"method": "r²SCAN+rVV10", "program": "our DFT code", "energy_above_hull_meV_per_atom": 30, "magnetic_order": "none"}, "notes_on_the_results": {"notes": ["The rest of the states lies in shells that aren't named, such as most elements' outer s, or in no orbital, as between the atoms. At the conduction-band bottom it is so large that the named shells are a poor description.", "The remaining notes are on the crystal's structure and ground state.", "Its volume ends 7% smaller than in the measured structure from which it began. The calculation leaves out thermal and zero-point expansion."]}, "run_times": {"this_property": ["Our DFT code, r²SCAN+rVV10 single point with density of states (32 atoms, 36 k-points, 270-point k-mesh for the density of states): 4.0 min on 16 vCPUs (Intel Xeon)."]}}